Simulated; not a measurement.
{"formula": "Ag2MgGeSe4", "space_group": "I-4", "property": "quasiparticle band gap", "method": {"name": "G₀W₀ from r²SCAN with the DFT code's correction for the incomplete basis, without phonons or spin–orbit coupling, but for the values that name the coupling", "program": "The DFT code, with the basis correction from", "known_error": "In our tests on 29 compounds of Ag, G₀W₀ from r²SCAN with the basis correction and the self-energy's diagonal alone missed 16 measured band gaps by 0.2 eV on average (by 7% in the median) and by 0.4 at worst, and was too wide in 4 and too narrow in 12. It lay from 0.27 eV below to 0.70 eV above the 13 measured optical gaps, which excitons can lower, and differed from them by 9% in the median. Spin–orbit coupling was included in those tests."}, "notes": ["For the gap with spin–orbit coupling, each band edge is moved as the coupling moves it in r²SCAN."], "structure": {"cell": {"a": 5.997, "c": 11.311}, "sites": [["Ag", "2a", 0, 0, 0], ["Ag", "2c", 0, 0.5, 0.25], ["Mg", "2b", 0, 0, 0.5], ["Ge", "2d", 0, 0.5, 0.75], ["Se", "8g", 0.2252, 0.2665, 0.63]], "relaxed_in": "r²SCAN+rVV10", "starting_structure": "a calculated one from the Alexandria database"}, "values": {"band_gap_eV": 1.89, "gap_type": "direct", "valence_top_at": "Γ", "conduction_bottom_at": "Γ", "least_direct_gap_eV": 1.89, "numerical_error_eV": 0.25, "quasiparticle_weight_at_valence_top": 0.76, "quasiparticle_weight_at_conduction_bottom": 0.79, "gap_between_the_same_states_in_r²SCAN_eV": 1.02, "gap_between_the_same_states_with_bare_exchange_eV": 7.3, "band_gap_with_spin_orbit_eV": 1.85, "least_direct_gap_with_spin_orbit_eV": 1.85}, "ground_state": {"method": "r²SCAN+rVV10", "program": "dft", "energy_above_hull_meV_per_atom": 29, "band_gap_eV": 0.99, "magnetic_order": "none"}, "notes_on_the_results": {"notes": ["G₀W₀ starts from r²SCAN without rVV10, whose gap on this structure is 1.02 eV.", "On 64 k-points, with the screening and the empty bands cut off at 100 eV, G₀W₀'s gap is an unconverged 1.63 eV between the final edge states. Extrapolating the mesh, from 32 and 64 points, changes that by +0.04 eV. The DFT code's own correction for the incomplete basis, taken from two further runs on that finer mesh, one without it and one with it and with the program's own choice of bands and screening cutoff, changes it by +0.22 eV. The numerical error is about ±0.25 eV, mostly from the basis. The basis's share of that error isn't measured for this crystal, but is taken as 40% of the correction, and at least 0.25 eV.", "The compact d levels of Ag converge very slowly with the basis in GW, so where they form a band edge, the gap rests on the DFT code's correction for that basis, and may be off by a few tenths of an eV.", "As is usual, this G₀W₀ takes only the self-energy's diagonal, and linearises the quasiparticle equation. The weights Z are from the runs without the basis correction.", "The DFT code gives the quasiparticle levels and their correction for the basis, and our own scripts extrapolate them in k-points and interpolate them onto a denser mesh of k-points."]}, "run_times": {"this_property": ["G₀W₀@r²SCAN quasiparticle energies with their ground state (8 atoms, 32 k-points, 525 bands, 100 eV screening cutoff): 35 s on 4 vCPUs (AMD EPYC).", "G₀W₀@r²SCAN quasiparticle energies with their ground state (8 atoms, 4×4×4 k-mesh, 525 bands, 100 eV screening cutoff): 27 s on 16 vCPUs (AMD EPYC).", "r²SCAN+rVV10 single point with band energies, 2 runs (8 atoms, 128 k-points): 12 s (bands at 11 k-points) and 13 s (bands at 1 k-point) on 4 vCPUs.", "G₀W₀@r²SCAN quasiparticle energies without the basis correction, with their ground state (8 atoms, 4×4×4 k-mesh, 525 bands, 100 eV screening cutoff): 3.2 min on 4 vCPUs (Intel Xeon).", "G₀W₀@r²SCAN quasiparticle energies with the basis correction, with their ground state (8 atoms, 4×4×4 k-mesh, 335 bands, 100 eV screening cutoff): 2.4 min on 4 vCPUs (Intel Xeon).", "r²SCAN single point, 2 runs (8 atoms): 6 s (4×4×4 k-mesh) and 15 s (200 k-points) on 4 vCPUs (AMD EPYC).", "r²SCAN single point with band energies, 2 runs (8 atoms, 4×4×4 k-mesh): 7 s (bands at 3 k-points) and 20 s (bands at 62 k-points) on 4 vCPUs (AMD EPYC).", "r²SCAN+SOC single point with band energies (8 atoms, 4×4×4 k-mesh, with a search for the band edges over many further k-points): 14 s on 16 vCPUs (AMD EPYC).", "r²SCAN single point with band energies (8 atoms, 4×4×4 k-mesh, bands at 1 k-point): 11 s on 4 vCPUs (Intel Xeon).", "Together these used 41 vCPU-minutes."]}}